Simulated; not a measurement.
{"formula": "ZnFeRhO4", "space_group": "Imma", "property": "magnetic ground state among collinear orders", "method": {"name": "r²SCAN+U (U = 2.5 eV on Fe)", "program": "dft", "known_error": "On oxides and halides with a U in our tests, it told rightly whether a magnet has a net moment or is an antiferromagnet in 158 of 184, missed measured ordered moments by 0.3 μB on average, and gave an order to 10 of 11 that really have none. Its competing phases and elements may have used one too. Put on one zero, their energies agreed within 0.13 meV per atom in nine of ten, but about one magnetic run in fifty ended in another state."}, "notes": ["The moments are spins alone, and a site's is that within a sphere whose radius is about 0.4 of its atom's shortest bond.", "A label such as O1 counts that element's sites, in the structure's order.", "In our tests on oxides, the gap in r²SCAN with a U missed measured ones by 0.5 eV on average, and was about as often too wide as too narrow."], "caution": "Some of these results are doubtful; see the notes after them.", "structure": {"cell": {"a": 5.958, "b": 6.068, "c": 8.411}, "sites": [["Zn", "4e", 0, 0.25, 0.6312], ["Fe", "4c", 0.25, 0.25, 0.25], ["Rh", "4a", 0, 0, 0], ["O", "8h", 0, 0.0227, 0.2439], ["O", "8i", 0.2309, 0.25, 0.0084]], "relaxed_in": "r²SCAN+U (U = 2.5 eV on Fe)", "starting_structure": "a calculated one, made by putting other elements into a structure from the Materials Project or the Crystallography Open Database and relaxing it with the learned potential PET-OMat"}, "values": {"magnetic_order": "antiferromagnetic", "kind_of_order_is_decided_in_this_method": true, "net_moment_μB_per_formula_unit": 0.0, "site_moments_μB": {"Fe": [4.0, -4.0], "Rh": [0.04, -0.04, 0.0], "O1": [0.19, -0.19], "O2": [0.1, -0.1]}, "list_of_orders": [{"order": "the ground state's order (spins opposed in none of the Fe–Fe pairs at 2.98 Å, half at 5.19 Å and all at 6.07 Å)", "energy_meV_per_magnetic_atom": -6.5}, {"order": "spins opposed in none of the Fe–Fe pairs at 2.98 Å, all at 5.19 Å and none at 6.07 Å", "energy_meV_per_magnetic_atom": -6.2}, {"order": "spins opposed in half of the Fe–Fe pairs at 2.98 Å, half at 5.19 Å and all at 6.07 Å", "energy_meV_per_magnetic_atom": -1.0}, {"order": "spins opposed in half of the Fe–Fe pairs at 2.98 Å, half at 5.19 Å and none at 6.07 Å", "energy_meV_per_magnetic_atom": -0.7}, {"order": "parallel spins", "energy_meV_per_magnetic_atom": 0}, {"order": "spins opposed in all of the Fe–Fe pairs at 2.98 Å, none at 5.19 Å and none at 6.07 Å", "energy_meV_per_magnetic_atom": 9.4}]}, "ground_state": {"method": "r²SCAN+U", "program": "dft", "energy_above_hull_meV_per_atom": 0}, "notes_on_the_results": {"notes": ["By their coarse meshes of k-points, the list's energies can be several meV off.", "Spins are parallel out to 2.98 Å, and opposed in half of the Fe–Fe pairs at 5.19 Å and in none at 5.96 Å. The spins form alternating (011) layers, 4.9 Å apart.", "This is the lowest state found from ten collinear starts. The list's distances and energies, per Fe, are from rougher runs with fewer k-points, on the structure relaxed from parallel spins. With the full k-points, and relaxed only where that promised a gain, this state lies 6.5 meV per Fe below parallel spins. Relaxing this order promised next to no gain, so its structure is the one to which the parallel start relaxed. The list leaves out further states, from +11.1 up."]}}